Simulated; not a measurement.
{"formula": "VFe2Rh", "space_group": "P4/mmm", "property": "magnetocrystalline anisotropy and orbital moments", "method": {"name": "r²SCAN with spin–orbit coupling, in the projected form, by second variation, summed by tetrahedra, without the spins' canting", "program": "dft", "known_error": "On 20 ferromagnetic metals in our tests, given their measured structures and orders, it had the measured easy direction for 16 and the anisotropy constant within a factor of two for 10, but another order can reverse its sign. r²SCAN has no unique form for spins that can tilt. On 60 random magnets with small cells, in the DFT code but with smearing, older PAW data and coarser k-meshes, the spin–orbit part in its multicollinear form, which we trust less, differed from the projected form's by a median of 21%, and had the other sign for 6."}, "notes": ["In the calculated order, spins are opposed in all of the Fe–V pairs at 2.63 Å and in none of the Fe–Fe pairs at 3.70 Å. The real crystal's pattern can be another.", "The anisotropy is for 0 K, and includes the dipolar energy. We haven't tested the orbital moments against measurements.", "The remaining notes are on the crystal's structure and ground state.", "r²SCAN puts the magnetic metals Cr, Fe and Co too low in energy beside many of their compounds, so one that has been made can seem unstable, most of all where that element is among its competing phases.", "r²SCAN can give a metal moments that are too large, or that the real one lacks, and can choose the wrong order."], "values": {"anisotropy_constant_MJ_per_m3": -0.97, "anisotropy_energy_meV_per_magnetic_atom": -0.1, "easy_plane_at_right_angles_to": "c", "direction_is_clear_of_the_k_point_error": true, "field_that_turns_it_out_of_the_plane_T": 2.9, "spin_magnetisation_T": 0.85, "orbital_moments_μB": {"spins along c": {"V": -0.03, "Fe": 0.059, "Rh": 0.041}, "spins along a": {"V": -0.027, "Fe": 0.059, "Rh": 0.036}}}, "structure": {"cell": {"a": 3.703, "c": 3.742}, "sites": [["V", "1a", 0, 0, 0], ["Fe", "2e", 0, 0.5, 0.5], ["Rh", "1c", 0.5, 0.5, 0]], "relaxed_in": "r²SCAN", "starting_structure": "a calculated one from the Alexandria database"}, "ground_state": {"method": "r²SCAN", "program": "dft", "energy_above_hull_meV_per_atom": 60, "magnetic_order": "ferrimagnetic"}, "notes_on_the_results": {"notes": ["Spin–orbit coupling is added to the collinear state by second variation. In r²SCAN the spin moments within atomic spheres are V −1.76, Fe 2.80, Rh 0.39 μB. The magnetic atoms are taken to be those of V and Fe.", "The spins lie in the plane at right angles to c. Along c they cost 0.103 meV per magnetic atom more, so K = −0.97 MJ/m³, to within about 0.04 from the k-points and how they are summed.", "In meV per magnetic atom, the energy along a less that along c is made of −0.043 from spin–orbit coupling in second variation with smearing, −0.009 from removing the smearing and −0.051 from the dipolar fields between the atoms (without a sample's shape). Half the change in each element's spin–orbit energy is V +0.019, Fe +0.005, Rh −0.063. That splits what two elements cause together equally between them, and would add up to the first part if second order were exact.", "Orbital moments are means over a site's atoms, projected on orthogonalised (Löwdin) atomic orbitals, in second variation, and positive where parallel to the atom's spin.", "As a magnet it has no easy axis, and so no magnetic hardness.", "The dipolar part is summed over the spin density of the run without spin–orbit coupling. It leaves out each atom's field on itself, taking an atom to be all the points that lie nearest to it. With touching spheres as the atoms, it would be −0.050 meV per magnetic atom, in place of −0.051.", "In its projected form, r²SCAN sees the spin density only along the direction that is being tested, so a tilt of the spins away from that direction has no exchange field. Symmetry lets the spins cant when they lie along some of these directions. The projected form leaves out the energy of that canting, which can exceed the whole anisotropy, and reverse its sign.", "The finest k-mesh has 5,488 points. The directions' energies are summed on it by tetrahedra, which have no smearing but converge more slowly with the k-mesh. The density, the spin and orbital moments and the elements' shares have a Gaussian smearing of 0.1 eV. The PAW data and the cutoff, of 561 eV, are the defaults of the DFT code."]}, "run_times": {"this_property": ["r²SCAN single point (4 atoms, 686 k-points, spin-polarised): 14 s on 4 vCPUs (Intel Xeon).", "NumPy and SciPy, dipolar sum over the spin density: 2 s on 4 vCPUs (Intel Xeon).", "r²SCAN single point with force-theorem magnetic anisotropy, continued from the converged state (4 atoms, 686 k-points, 5,488-point k-mesh for the non-self-consistent bands, spin-polarised): 86 s on 4 vCPUs (Intel Xeon).", "Together these used 6.8 vCPU-minutes."]}}